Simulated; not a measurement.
{"formula": "La3CuGaSe7", "space_group": "P6_3", "property": "electric field gradients and quadrupole couplings", "method": {"name": "r²SCAN+rVV10", "program": "dft", "known_error": "In our tests on 74 crystals, 83 quadrupole couplings of various elements lay typically 10% from the measured ones, and within 25% four times in five, though small ones can be far off."}, "notes": ["The gradients are for atoms at rest. Vzz is the tensor's principal value of largest size. A coupling is the size of eQVzz/h, for the isotope's tabulated quadrupole moment Q (Stone, IAEA, INDC(NDS)-0833, 2021). A site's number counts its element's sites in the structure's order."], "caution": "Some of these results are doubtful; see the notes after them.", "structure": {"cell": {"a": 10.644, "c": 6.172}, "sites": [["La", "6c", 0.1383, 0.3662, 0], ["Cu", "2a", 0, 0, 0.4756], ["Ga", "2b", "1/3", "2/3", 0.5867], ["Se", "2b", "1/3", "2/3", 0.2049], ["Se", "6c", 0.0932, 0.5759, 0.7322], ["Se", "6c", 0.0954, 0.2522, 0.4868]], "relaxed_in": "r²SCAN+rVV10", "starting_structure": "a calculated one from the Materials Project"}, "values": {"sites": {"La": {"Vzz_1e21_V_per_m2": 6.8, "asymmetry": 0.85, "isotope": "139La", "quadrupole_coupling_size_MHz": 33.9, "highest_NQR_line_MHz": 6.69}, "Cu": {"Vzz_1e21_V_per_m2": 3.95, "asymmetry": 0.0, "Vzz_axis": "along c", "isotope": "63Cu", "quadrupole_coupling_size_MHz": 21.0, "highest_NQR_line_MHz": 10.5}, "Ga": {"Vzz_1e21_V_per_m2": -0.67, "asymmetry": 0.0, "isotope": "69Ga", "quadrupole_coupling_size_MHz": 2.77, "highest_NQR_line_MHz": 1.39}, "Se1": {"Vzz_1e21_V_per_m2": 20.6, "asymmetry": 0.0}, "Se2": {"Vzz_1e21_V_per_m2": 16.6, "asymmetry": 0.1}, "Se3": {"Vzz_1e21_V_per_m2": 7.35, "asymmetry": 0.41}}}, "ground_state": {"method": "r²SCAN+rVV10", "program": "dft", "energy_above_hull_meV_per_atom": 23, "magnetic_order": "none"}, "notes_on_the_results": {"notes": ["By Löwdin's projections, Cu's d orbitals hold 9.71 electrons, and dxy + dx²−y² − (dxz + dyz)/2 − dz² is −0.17, with z along the axis of Vzz. These counts move charge from anions to cations, so they compare only between sites with like neighbours, and to about 0.03 electron. A positive imbalance makes Vzz more positive, but uneven p orbitals, which aren't counted, often outweigh it.", "At La, Ga, Se1, Se2 and Se3, a coarser mesh of k-points may change the gradient by up to a quarter, or by 0.04 × 10²¹ V/m² where it is small.", "Where the asymmetry is near 1, Vzz's sign and axis say little.", "The remaining notes are on the crystal's structure and ground state.", "The ground state's Fermi level lies about 0.3 eV below a gap of about 1.9 eV, with 2 holes between them for every 24 atoms."]}, "run_times": {"this_property": ["r²SCAN+rVV10 single point with electric field gradients, 2 runs (24 atoms): 55 s (200 k-points) and 88 s (396 k-points) on 16 vCPUs (AMD EPYC).", "r²SCAN+rVV10 single point (24 atoms, 200 k-points): 66 s on 16 vCPUs (AMD EPYC).", "Together these used 56 vCPU-minutes."]}}